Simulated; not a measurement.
{"series": "Core levels after a step on Ru(0001), with a quarter layer of O in hcp hollows (2×2): RuL₂ dissociates at its bond to L", "what_changes": "the ligand L", "about": "These values are gathered from the members' own records, and the series may have further members that aren't given here. A pair of members is compared in the methods that have both. The methods disagree on it if two put it in opposite orders, each by more than any stated margin, and it's otherwise too close to tell if one is within that margin. Signs are counted likewise. A percentage is null where the mean size is within the margin. Agreement between methods doesn't show that they're right.", "quantities": [{"quantity": "Ru 3d5/2 binding energy from the Fermi level, in eV", "methods_and_checks": ["Plane-wave PAW DFT in VASP 6.6.1, as the difference of total energies with and without a core hole, corrected on a surface for the hole's periodic images. Each functional takes the same structure, which r²SCAN+rVV10 in our DFT code relaxed, mostly from a learned potential's proposal. Each element's binding energies are tied to one measured line, so the functionals' agreement on their size shows little, and it's their changes between members that test them. The runs have a frozen core, and on our test molecules r²SCAN's 2p shifts of Al, Si, P and S were on average 6 to 7% larger than all-electron PySCF's, by up to 0.6 eV, and some metals' were off by as large a share or more. A small shift whose initial- and final-state parts nearly cancel can be off by a larger one. A member with unlike atoms of an element gives the sort that its note names. Unless the quantity names an element, that atom can be of another element from one member to the next, as the one that binds comes first. Outside metals each face has its own zero, its vacuum level, so a change of binding energy between faces includes that of their potentials, and spectra wouldn't show it as it stands. Members can differ in their site and coverage, and their own records have the known errors."], "members": [{"member": "Cp", "note": "3d5/2 of Ru in C5H5Ru, bonded to 5 C, and to O and Ru of the surface; its sort is unchecked against measurements", "r²SCAN": 279.73, "RPBE": 279.69, "PBEsol": 279.68}, {"member": "EtCp", "note": "3d5/2 of Ru in C7H9Ru, bonded to 5 C, and to O and 4 Ru of the surface; its sort is unchecked against measurements", "r²SCAN": 279.97, "RPBE": 279.92, "PBEsol": 279.91}], "agreement": {"margin": 0.1, "all methods": {"on_each_member's_sign": {"agree": 2, "disagree": 0}, "on_each_pair's_order": {"agree": 1, "disagree": 0}}, "RPBE against r²SCAN": {"on_each_member's_sign": {"agree": 2, "disagree": 0}, "on_each_pair's_order": {"agree": 1, "disagree": 0}, "mean_difference": -0.045, "mean_absolute_difference_as_percent_of_the_mean_size": 0.0, "mean_absolute_difference_in_changes_between_members_as_percent_of_their_mean_size": 4.2}, "PBEsol against r²SCAN": {"on_each_member's_sign": {"agree": 2, "disagree": 0}, "on_each_pair's_order": {"agree": 1, "disagree": 0}, "mean_difference": -0.055, "mean_absolute_difference_as_percent_of_the_mean_size": 0.0, "mean_absolute_difference_in_changes_between_members_as_percent_of_their_mean_size": 4.2}}}, {"quantity": "C 1s binding energy from the Fermi level, in eV", "methods_and_checks": ["Plane-wave PAW DFT in VASP 6.6.1, as the difference of total energies with and without a core hole, corrected on a surface for the hole's periodic images. Each functional takes the same structure, which r²SCAN+rVV10 in our DFT code relaxed, mostly from a learned potential's proposal. Each element's binding energies are tied to one measured line, so the functionals' agreement on their size shows little, and it's their changes between members that test them. The runs have a frozen core, and on our test molecules r²SCAN's 2p shifts of Al, Si, P and S were on average 6 to 7% larger than all-electron PySCF's, by up to 0.6 eV, and some metals' were off by as large a share or more. A small shift whose initial- and final-state parts nearly cancel can be off by a larger one. A member with unlike atoms of an element gives the sort that its note names. Unless the quantity names an element, that atom can be of another element from one member to the next, as the one that binds comes first. Outside metals each face has its own zero, its vacuum level, so a change of binding energy between faces includes that of their potentials, and spectra wouldn't show it as it stands. Members can differ in their site and coverage, and their own records have the known errors."], "members": [{"member": "Cp", "note": "1s of C in C5H5, bonded to H and 2 C, and to Ru of the surface; the mean of 3 at 283.98 and 2 at 284.31 in r²SCAN; its sort is unchecked against measurements", "r²SCAN": 284.11, "RPBE": 284.13, "PBEsol": 284.22}, {"member": "EtCp", "note": "1s of C in C7H9, bonded to H and 2 C, and to Ru of the surface; the mean of 1 at 283.65 and 3 at 284.08 in r²SCAN; its sort is unchecked against measurements", "r²SCAN": 283.98, "RPBE": 284.01, "PBEsol": 284.1}], "agreement": {"margin": 0.1, "all methods": {"on_each_member's_sign": {"agree": 2, "disagree": 0}, "on_each_pair's_order": {"agree": 1, "disagree": 0}}, "RPBE against r²SCAN": {"on_each_member's_sign": {"agree": 2, "disagree": 0}, "on_each_pair's_order": {"agree": 1, "disagree": 0}, "mean_difference": 0.025, "mean_absolute_difference_as_percent_of_the_mean_size": 0.0, "mean_absolute_difference_in_changes_between_members_as_percent_of_their_mean_size": 7.7}, "PBEsol against r²SCAN": {"on_each_member's_sign": {"agree": 2, "disagree": 0}, "on_each_pair's_order": {"agree": 1, "disagree": 0}, "mean_difference": 0.115, "mean_absolute_difference_as_percent_of_the_mean_size": 0.0, "mean_absolute_difference_in_changes_between_members_as_percent_of_their_mean_size": 7.7}}}, {"quantity": "shift from the substrate's own line, of a surface atom that the species has changed, in eV", "methods_and_checks": ["Plane-wave PAW DFT in VASP 6.6.1, as the difference of total energies with and without a core hole, corrected on a surface for the hole's periodic images. Each functional takes the same structure, which r²SCAN+rVV10 in our DFT code relaxed, mostly from a learned potential's proposal. Each element's binding energies are tied to one measured line, so the functionals' agreement on their size shows little, and it's their changes between members that test them. The runs have a frozen core, and on our test molecules r²SCAN's 2p shifts of Al, Si, P and S were on average 6 to 7% larger than all-electron PySCF's, by up to 0.6 eV, and some metals' were off by as large a share or more. A small shift whose initial- and final-state parts nearly cancel can be off by a larger one. A member with unlike atoms of an element gives the sort that its note names. Unless the quantity names an element, that atom can be of another element from one member to the next, as the one that binds comes first. Outside metals each face has its own zero, its vacuum level, so a change of binding energy between faces includes that of their potentials, and spectra wouldn't show it as it stands. Members can differ in their site and coverage, and their own records have the known errors."], "members": [{"member": "Cp", "note": "3d5/2 of surface Ru bonded to 9 Ru, and to C of the species; its sort is unchecked against measurements", "r²SCAN": -0.35, "RPBE": -0.31, "PBEsol": -0.3}, {"member": "EtCp", "note": "3d5/2 of surface Ru bonded to O and 9 Ru, and to C of the species; its sort is unchecked against measurements", "r²SCAN": -0.09, "RPBE": -0.08, "PBEsol": -0.07}], "agreement": {"margin": 0.1, "all methods": {"on_each_member's_sign": {"agree": 1, "disagree": 0, "too_close_to_tell": 1}, "on_each_pair's_order": {"agree": 1, "disagree": 0}}, "RPBE against r²SCAN": {"on_each_member's_sign": {"agree": 1, "disagree": 0, "too_close_to_tell": 1}, "on_each_pair's_order": {"agree": 1, "disagree": 0}, "mean_difference": 0.025, "mean_absolute_difference_as_percent_of_the_mean_size": 11.4, "mean_absolute_difference_in_changes_between_members_as_percent_of_their_mean_size": 11.5}, "PBEsol against r²SCAN": {"on_each_member's_sign": {"agree": 1, "disagree": 0, "too_close_to_tell": 1}, "on_each_pair's_order": {"agree": 1, "disagree": 0}, "mean_difference": 0.035, "mean_absolute_difference_as_percent_of_the_mean_size": 15.9, "mean_absolute_difference_in_changes_between_members_as_percent_of_their_mean_size": 11.5}}}]}